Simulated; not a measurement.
{"formula": "CsLaCoCl6", "space_group": "C2", "property": "magnetic ground state among collinear orders", "method": {"name": "r²SCAN+U+rVV10 (U = 2.3 eV on Co)", "program": "dft", "known_error": "On oxides and halides with a U in our tests, it told rightly whether a magnet has a net moment or is an antiferromagnet in 158 of 184, missed measured ordered moments by 0.3 μB on average, and gave an order to 10 of 11 that really have none. Its competing phases and elements may have used any of our builds. Put on one zero, their energies agreed within 0.13 meV per atom in nine of ten, but about one magnetic run in fifty ended in another state."}, "notes": ["The moments are spins alone, and a site's is that within a sphere whose radius is about 0.4 of its atom's shortest bond.", "A label such as Cl1 counts that element's sites, in the structure's order.", "The crystal's structure is within 0.1 Å of space group P312.", "In our tests on five chlorides and bromides, the gap in r²SCAN with a U was up to 1.5 eV too narrow.", "With a U, an order of the d orbitals can distort a crystal far more than it really does."], "caution": "Some of these results are doubtful; see the notes after them.", "values": {"magnetic_order": "ferromagnetic", "kind_of_order_is_decided_in_this_method": false, "net_moment_μB_per_formula_unit": 3.0, "magnetisation_T": 0.11, "site_moments_μB": {"Co": 2.69, "Cl1": 0.03, "Cl3": 0.03, "Cl2": 0.03}, "list_of_orders": [{"order": "spins opposed in all of the Co–Co pairs at 6.81 Å, half at 6.86 Å and none at 7.59 Å", "energy_meV_per_magnetic_atom": -0.1}, {"order": "spins opposed in none of the Co–Co pairs at 6.81 Å, all at 6.86 Å and all at 7.59 Å", "energy_meV_per_magnetic_atom": 0.0}, {"order": "spins opposed in all of the Co–Co pairs at 6.81 Å, half at 6.86 Å and all at 7.59 Å", "energy_meV_per_magnetic_atom": 0.0}, {"order": "spins opposed in none of the Co–Co pairs at 6.81 Å, all at 6.86 Å and none at 7.59 Å", "energy_meV_per_magnetic_atom": 0.0}, {"order": "parallel spins", "energy_meV_per_magnetic_atom": 0}]}, "structure": {"cell": {"a": 6.806, "b": 11.909, "c": 7.592, "beta": 90.13}, "sites": [["Cs", "2a", 0, 0, 0], ["La", "2b", 0, 0.6658, 0.5], ["Co", "2b", 0, 0.334, 0.5], ["Cl", "4c", 0.126, 0.4827, 0.3021], ["Cl", "4c", 0.1548, 0.1929, 0.3059], ["Cl", "4c", 0.2077, 0.8257, 0.3071]], "relaxed_in": "r²SCAN+U+rVV10 (U = 2.3 eV on Co)", "starting_structure": "a calculated one from the Alexandria database"}, "ground_state": {"method": "r²SCAN+U+rVV10", "program": "dft", "energy_above_hull_meV_per_atom": 110}, "notes_on_the_results": {"notes": ["By their coarse meshes of k-points, the list's energies can be several meV off.", "The lowest orders that were compared lie within 1 meV per magnetic atom of each other, so in this method the crystal would order only below about 10 K, if at all, unless other pairs of spins couple more strongly.", "The crystal's relaxation began in space group P312 with 9 atoms in the primitive cell, and didn't keep that symmetry.", "The magnetic order is undecided, since the lowest states are too close to rank with confidence. One of them has opposed spins and no net moment, and the values are for another.", "No state is clearly lower than this one, of those found from seven collinear starts. The list's distances and energies, per Co, are from rougher runs with fewer k-points, on the structure relaxed from parallel spins. With the full k-points, and relaxed only where that promised a gain, the best other state lies 0.1 meV per Co lower. That is so slight that parallel spins are shown by convention. The list leaves out further states, from 0.0 up.", "The electrons with a U may settle in several states, and this is the lowest that a search found in this cell. The orbitals with a U have less symmetry than the starting structure, and the atoms were free to follow. A run that starts from free atoms' orbitals, with high parallel spins, ends instead in a metal. That lies 107 meV per atom above the lowest state that a search of the orbitals finds, with both on a starting guess that a learned potential had relaxed and DFT hadn't."]}}